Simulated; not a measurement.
{"formula": "Sr8PtIn2", "space_group": "C2/m", "property": "magnetic moments under pressure", "method": {"name": "r²SCAN, from cells of slightly less and more volume with the shape and atoms relaxed, at 0 K", "program": "dft", "known_error": "In our tests of r²SCAN on three strongly magnetic metals, the net moment's fall with pressure was within 12% of the measured one in two of them, but three times too small in YFe₂, and in 29 crystals whose d ln m/d ln V was 1 or more, another meta-GGA found no magnetic order in half, and typically differed by a factor of two in the rest."}, "notes": ["The values leave out spin–orbit coupling."], "caution": "The crystal's structure or ground state is in some doubt; see the notes after the results.", "values": {"log_moment_slope_with_log_volume": 0.69, "hydrostatic_bulk_modulus_GPa": 21.1}, "structure": {"cell": {"a": 20.127, "b": 5.765, "c": 7.705, "beta": 108.31}, "sites": [["Sr", "4i", 0.0931, 0, 0.4134], ["Sr", "4i", 0.1504, 0, 0.9524], ["Sr", "4i", 0.2884, 0, 0.7033], ["Sr", "4i", 0.4755, 0, 0.2025], ["Pt", "2a", 0, 0, 0], ["In", "4i", 0.3197, 0, 0.2923]], "relaxed_in": "r²SCAN", "starting_structure": "a calculated one from the Alexandria database"}, "ground_state": {"method": "r²SCAN", "program": "dft", "energy_above_hull_meV_per_atom": 63, "magnetic_order": "ferromagnetic", "kind_of_order_is_decided_in_this_method": false}, "notes_on_the_results": {"notes": ["With 2% less and more volume (steps of 0.02 in ln V), and the shape and atoms relaxed, in the same magnetic order, the pressure changes by +0.44 and −0.41 GPa, which is a bulk modulus of 21.1 GPa. Each 1% of volume changes a by 0.42%, b by 0.24% and c by 0.27%, and the angles too.", "The integral of the spin density's size, which is 0.10 μB per atom, changes by −1.32% when squeezed and by +1.43% when stretched, so d ln m/d ln V is 0.69. The net moment changes by +0.014 and −0.022 μB per formula unit.", "The remaining notes are on the crystal's structure and ground state.", "The magnetic order is undecided, since the lowest states are too close to rank with confidence. DFT often gives a metal weak moments that the real one lacks, so this one's may not be real."]}, "run_times": {"this_property": ["r²SCAN relaxation in a fixed cell, 7 runs (11 atoms, 243 k-points, spin-polarised): from 52 s (2 steps) to 4.4 min (3 steps) on 16 vCPUs, summing to 19 min."]}}